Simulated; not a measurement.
{"formula": "CaPd4CuGa2", "space_group": "R-3m", "property": "plasma frequency and Fermi velocity", "method": {"name": "r²SCAN", "program": "The DFT code and BoltzTraP2 26.3.1", "known_error": "In our tests on 28 metals, its plasma frequencies missed the measured ones by 13% in the median and were mostly too high, most of all in the magnets Fe and FeSn, at 1.7 and 2.6 times the measured."}, "notes": ["BoltzTraP2 interpolated the bands from 1250 irreducible k-points. The sums over the Fermi surface are at 300 K, without spin–orbit coupling. The plasma frequency is Drude's, unscreened. All electrons are taken to have one mean free path λ, which isn't calculated. Correlations that make electrons heavier are left out."], "values": {"plasma_frequency_eV": 5.69, "rms_fermi_velocity_1e5_m_per_s": 6.91, "resistivity_times_mean_free_path_1e-16_ohm_m2": 11.2, "lowest_plasma_frequency_eV": 4.47, "highest_plasma_frequency_eV": 6.21, "resistivity_times_mean_free_path_along_best_axis_1e-16_ohm_m2": 9.52, "resistivity_times_mean_free_path_along_worst_axis_1e-16_ohm_m2": 17.3}, "structure": {"cell": {"a": 4.264, "c": 25.291}, "sites": [["Ca", "3a", 0, 0, 0], ["Pd", "6c", 0, 0, 0.1296], ["Pd", "6c", 0, 0, 0.4022], ["Cu", "3b", 0, 0, 0.5], ["Ga", "6c", 0, 0, 0.2366]], "relaxed_in": "r²SCAN", "starting_structure": "a calculated one from the Alexandria database"}, "ground_state": {"method": "r²SCAN", "program": "dft", "energy_above_hull_meV_per_atom": 88, "magnetic_order": "none"}, "notes_on_the_results": {"notes": ["The plasma frequency is 6.21 eV in the ab plane and 4.47 along c, with a root mean square of 5.69. On their own k-mesh, these sums have 0.43 states per eV and atom at the Fermi level.", "The resistivity times λ is 9.52 × 10⁻¹⁶ Ω m² in the ab plane and 17.3 along c, with a harmonic mean of 11.2."]}, "run_times": {"this_property": ["r²SCAN single point with band energies (8 atoms, 392 k-points, bands at 66 k-points): 17 s on 4 vCPUs (Intel Xeon).", "r²SCAN single point with band energies, 6 runs (8 atoms, 392 k-points): from 7 s (bands at 169 k-points) to 24 s (bands at 1,250 k-points) on 16 vCPUs, summing to 94 s.", "BoltzTraP2, band interpolation and Boltzmann transport, 4 runs (8 atoms, 5 bands): from 13 s (66 irreducible k-points) to 19 s (1,250 irreducible k-points) on 4 vCPUs (Intel Xeon), summing to 62 s.", "Together these used 30 vCPU-minutes."]}}